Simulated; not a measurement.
{"formula": "Rb3Y2AcTe6", "space_group": "C2/m", "property": "Bader charges", "method": {"name": "r²SCAN+rVV10, with Bader's analysis of the density", "program": "our DFT code", "known_error": "In our tests on over 100 crystals, our DFT code's and VASP's mean charges of an element differed by 0.01 e in the median, and by about 0.3 e at most, in perchlorates, where our DFT code's match a calculation with all the electrons."}, "notes": ["A Bader charge is not an oxidation state: in a salt it's usually smaller, and in an alloy it also counts how the atoms share the space.", "Our own script averages the atoms' charges, and gives any maximum of the density on a bond between two like atoms of a non-metal or metalloid to those atoms.", "The values leave out spin–orbit coupling.", "The remaining notes are on the crystal's structure and ground state.", "The gap in r²SCAN+rVV10 is typically 20 to 30% too narrow, by our tests.", "With spin–orbit coupling a gap in r²SCAN+rVV10 is usually too narrow, so it needn't be nearer the real one than the gap without."], "structure": {"cell": {"a": 7.987, "b": 13.837, "c": 8.855, "beta": 107.57}, "sites": [["Rb", "2a", 0, 0, 0], ["Rb", "4g", 0, 0.3388, 0], ["Y", "4h", 0, 0.1674, 0.5], ["Ac", "2d", 0, 0.5, 0.5], ["Te", "4i", 0.2166, 0, 0.7049], ["Te", "8j", 0.2451, 0.3242, 0.7071]], "relaxed_in": "r²SCAN+rVV10", "starting_structure": "a calculated one from the Alexandria database"}, "values": {"mean_charges_e": {"Rb": 0.78, "Y": 1.9, "Ac": 1.91, "Te": -1.34}, "mean_basin_volumes_Å3": {"Rb": 30.1, "Y": 16.9, "Ac": 27.3, "Te": 52.5}}, "ground_state": {"method": "r²SCAN+rVV10", "program": "our DFT code", "energy_above_hull_meV_per_atom": 11, "magnetic_order": "none"}, "run_times": {"this_property": ["Our DFT code, r²SCAN+rVV10 single point with Bader charges (12 atoms, 100 k-points): 21 s on 16 vCPUs (Intel Xeon)."]}}